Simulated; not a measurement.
{"formula": "Ag2CdSiTe3S", "space_group": "Cm", "property": "spin–orbit splittings at the band edges", "method": {"name": "r²SCAN with spin–orbit coupling", "program": "dft", "known_error": "In our tests on 11 semiconductors with no atom heavier than tellurium, r²SCAN's split-off energies were typically 5% under the measured ones (in Carrier and Wei, arXiv:cond-mat/0403409), while its gaps are usually too narrow, and its spin splittings have had only one test against measurement (Sakano et al., arXiv:1205.3005)."}, "notes": ["The bands, and so the gap, were made self-consistent with spin–orbit coupling, with no atom moved.", "Coordinates of k are in the reciprocal axes of the conventional cell.", "The remaining notes are on the crystal's structure and ground state.", "r²SCAN+rVV10 puts Cu's and Ag's filled d levels too high, so such a compound's gap is typically 0.6 to 1.1 eV too narrow, and can close."], "values": {"r²SCAN_gap_without_the_coupling_eV": 0.75, "r²SCAN_gap_with_the_coupling_eV": 0.69, "valence_top_at": "near k = (1, 0, −0.43)", "conduction_bottom_at": "near k = (0.01, 0.01, 0.01)", "valence_spin_splitting_meV": 68, "valence_spin_splitting_coefficient_α_eV_Å": 0.57, "conduction_spin_splitting_meV": 10, "conduction_spin_splitting_coefficient_α_eV_Å": 0.55}, "structure": {"cell": {"a": 8.512, "b": 8.705, "c": 7.389, "beta": 124}, "sites": [["Ag", "4b", 0, 0.221, 0], ["Cd", "2a", 0.5042, 0, 0.465], ["Si", "2a", 0.0198, 0, 0.4628], ["Te", "2a", 0.6597, 0, 0.2077], ["Te", "4b", 0.1175, 0.2275, 0.7153], ["S", "2a", 0.1288, 0, 0.2621]], "relaxed_in": "r²SCAN+rVV10", "starting_structure": "a calculated one from the Open Quantum Materials Database"}, "ground_state": {"method": "r²SCAN+rVV10", "program": "dft", "energy_above_hull_meV_per_atom": 63, "magnetic_order": "none"}, "notes_on_the_results": {"notes": ["Without the coupling, neither edge is a threefold level that lies clear of the other bands, so no split-off energy is given.", "Spins at the valence edge: the band's two branches lie 68 meV apart. The edge lies 0.075 Å⁻¹ from the zone-boundary point k = (1, 0, −0.5), where time reversal makes them meet, and 20 meV higher than the band there. Near that point they part by 2αk, with a linear coefficient α of 0.57 eV Å roughly along [2 0 3], 0.12 along [0 1 0], and next to nothing at right angles to both. The spins keep mostly to one axis, along [0 1 0]. Their component along it makes up 97% of their squared length, with each direction of k weighted by its splitting squared. By the same measure, Rashba's pattern makes up 65%.", "Spins at the conduction edge: the band's two branches lie 10 meV apart. The edge lies 0.010 Å⁻¹ from Γ, where time reversal makes them meet, and 2.3 meV lower than the band there. Near Γ they part by 2αk, with a linear coefficient α of 0.55 eV Å across [2 0 −3] and next to nothing along it. The spins circle round the point at right angles to k, in Rashba's pattern. Their component along any one axis makes up at most 52% of their squared length, with each direction of k weighted by its splitting squared. By the same measure, Rashba's pattern makes up 100%."]}, "run_times": {"this_property": ["r²SCAN single point, 2 runs (8 atoms): 10 s (45 k-points) and 25 s (180 k-points) on 4 vCPUs (AMD EPYC).", "r²SCAN single point with band energies (8 atoms, 100 k-points, bands at 178 k-points): 18 s on 16 vCPUs (AMD EPYC).", "r²SCAN single point with band energies (8 atoms, 100 k-points, bands at 22 k-points): 17 s on 4 vCPUs (AMD EPYC).", "r²SCAN+SOC single point with band energies (8 atoms, 75 k-points, with a search for the band edges over many further k-points): 54 s on 16 vCPUs (AMD EPYC).", "Together these used 23 vCPU-minutes."]}}